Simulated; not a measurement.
{"formula": "PdGeTe4", "space_group": "P2/m", "property": "Bader charges", "method": {"name": "r²SCAN+rVV10, with Bader's analysis of the density", "program": "our DFT code", "known_error": "In our tests on over 100 crystals, our DFT code's and VASP's mean charges of an element differed by 0.01 e in the median, and by about 0.3 e at most, in perchlorates, where our DFT code's match a calculation with all the electrons."}, "notes": ["Sites are numbered by element in the order of the structure's list, and are given only where an element's atoms differ by 0.05 e or more.", "A Bader charge is not an oxidation state: in a salt it's usually smaller, and in an alloy it also counts how the atoms share the space.", "Our own script averages the atoms' charges, and gives any maximum of the density on a bond between two like atoms of a non-metal or metalloid to those atoms.", "Electrons between the atoms, as in an electride, count as an atom's unless the density has a maximum there.", "The values leave out spin–orbit coupling."], "values": {"mean_charges_e": {"Pd": -0.16, "Ge": 0.35, "Te": -0.05}, "charges_of_unlike_sites_e": {"Te1": -0.13, "Te2": 0.03}, "mean_basin_volumes_Å3": {"Pd": 18.4, "Ge": 18.5, "Te": 29.1}}, "structure": {"cell": {"a": 5.333, "b": 4.09, "c": 7.023, "beta": 90.07}, "sites": [["Pd", "1a", 0, 0, 0], ["Ge", "1f", 0, 0.5, 0.5], ["Te", "2m", 0.2886, 0, 0.6815], ["Te", "2n", 0.2742, 0.5, 0.1539]], "relaxed_in": "r²SCAN+rVV10", "starting_structure": "a calculated one from the Alexandria database"}, "ground_state": {"method": "r²SCAN+rVV10", "program": "our DFT code", "energy_above_hull_meV_per_atom": 23, "magnetic_order": "none"}, "run_times": {"this_property": ["Our DFT code, r²SCAN+rVV10 single point with Bader charges (6 atoms, 560 k-points): 12 s on 16 vCPUs (AMD EPYC)."]}}